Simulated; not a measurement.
{"formula": "CsNbO3", "space_group": "P2_1/c", "property": "Bader charges", "method": {"name": "r²SCAN, with Bader's analysis of the density", "program": "our DFT code", "known_error": "In our tests on over 100 crystals, our DFT code's and VASP's mean charges of an element differed by 0.01 e in the median, and by about 0.3 e at most, in perchlorates, where our DFT code's match a calculation with all the electrons."}, "notes": ["Sites are numbered by element in the order of the structure's list, and are given only where an element's atoms differ by 0.05 e or more.", "A Bader charge is not an oxidation state: in a salt it's usually smaller, and in an alloy it also counts how the atoms share the space.", "Our own script averages the atoms' charges, and gives any maximum of the density on a bond between two like atoms of a non-metal or metalloid to those atoms.", "The remaining notes are on the crystal's structure and ground state.", "In a wide-gap oxide of Ti, V, Nb, Ta, Mo or W, the gap in r²SCAN is typically 0 to 15% below the measured edge of absorption, by our tests."], "structure": {"cell": {"a": 5.13, "b": 16.032, "c": 9.248, "beta": 93.16}, "sites": [["Cs", "4e", 0.0944, 0.2419, 0.2066], ["Cs", "4e", 0.3845, 0.6067, 0.0123], ["Nb", "4e", 0.0288, 0.5018, 0.3151], ["Nb", "4e", 0.4608, 0.6042, 0.5528], ["O", "4e", 0.108, 0.0442, 0.3504], ["O", "4e", 0.1712, 0.608, 0.6739], ["O", "4e", 0.2492, 0.0354, 0.0403], ["O", "4e", 0.2491, 0.5998, 0.3696], ["O", "4e", 0.3223, 0.0648, 0.766], ["O", "4e", 0.4392, 0.2109, 0.9563]], "relaxed_in": "r²SCAN", "starting_structure": "a measured one from the Crystallography Open Database"}, "values": {"mean_charges_e": {"Cs": 0.88, "Nb": 2.79, "O": -1.22}, "charges_of_unlike_sites_e": {"O1": -1.14, "O2": -1.23, "O3": -1.34, "O4": -1.24, "O5": -1.23, "O6": -1.16}, "mean_basin_volumes_Å3": {"Cs": 36.2, "Nb": 9.6, "O": 16.3}}, "ground_state": {"method": "r²SCAN", "program": "our DFT code", "energy_above_hull_meV_per_atom": 0, "magnetic_order": "none"}, "run_times": {"this_property": ["Our DFT code, r²SCAN single point with Bader charges (40 atoms, 56 k-points): 21 s on 16 vCPUs (AMD EPYC)."]}}